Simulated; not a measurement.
{"formula": "Ti3Ir2Au", "space_group": "P4/mmm", "property": "relaxed structure and formation energy", "method": {"name": "r²SCAN", "program": "dft", "known_error": "On alloys and other crystals with few anions or none in our tests, it missed measured formation enthalpies by 0.05 eV per atom and volumes by 1.5% on average. Its competing phases and elements may have used any of our builds. Put on one zero, their energies agreed within 0.13 meV per atom in nine of ten, but about one magnetic run in fifty ended in another state."}, "notes": ["A learned potential took the relaxation's first steps, and DFT finished it. No distortion of lower symmetry was looked for, except any that an order of spins or orbitals brings, so the crystal may be unstable against one.", "The values with spin–orbit coupling rest on a further run, with no atom moved and the spins started along c. All the others leave it out.", "The hull is built from a list of measured and predicted phases of these elements, in the same method. Most of those were relaxed by a learned potential and then loosely by DFT, which in a few left the potential's cell as it was.", "In our tests the cohesive energies of 22 transition metals missed by 0.4 eV per atom on average, and a compound carries its elements' errors in proportion.", "The states at the Fermi level are averaged over about 0.1 eV.", "A label such as Ti1 counts that element's sites, in the structure's order.", "The formation energy is relative to ω-Ti (lower in r²SCAN than its usual form), fcc Ir and fcc Au.", "Our list of phases has no other structure of this formula, so none was compared.", "r²SCAN can give a metal moments that are too large, or that the real one lacks, and can choose the wrong order."], "values": {"formation_energy_eV_per_atom": -0.773, "energy_above_hull_meV_per_atom": 24, "cohesive_energy_eV_per_atom": 6.06, "band_gap_eV": 0.0, "states_at_fermi_level_per_eV_per_atom": 0.72, "unenhanced_sommerfeld_coefficient_mJ_per_K2_per_mol_of_atoms": 1.7, "density_g_per_cm3": 12.86, "volume_Å3_per_atom": 15.6, "magnetic_order": "ferromagnetic", "kind_of_order_is_decided_in_this_method": true, "net_moment_μB_per_formula_unit": 1.64, "formation_energy_with_spin_orbit_eV_per_atom": -0.781, "band_gap_with_spin_orbit_eV": 0.0, "states_at_fermi_level_with_spin_orbit_per_eV_per_atom": 0.74, "dimensions_of_bonding": 3, "is_polar": false, "nearest_neighbours_Å": {"Ti–Ir": 2.65, "Ti–Au": 2.88}, "neighbours": {"Ti1": "8 Ir at 2.65 Å and 6 Ti (4 at 2.94 and 2 at 3.43 Å)", "Ti2": "4 Ir at 2.74 Å, 4 Au at 2.88 Å and 5 Ti (4 at 2.94 and 1 at 3.43 Å)", "Ir": "8 Ti (4 at 2.65 and 4 at 2.74 Å) and 4 Ir at 2.94 Å", "Au": "8 Ti at 2.88 Å and 4 Au at 2.94 Å [cuboctahedron]"}, "shortest_distances_of_other_pairs_Å": {"Ir–Au": 3.79}, "lowest_mixture_of_other_formulas": [{"formula": "TiIr", "space_group": "Cmmm", "share_of_atoms": 0.667, "formation_energy_eV_per_atom": -0.957, "structure_is_from": "OQMD"}, {"formula": "TiAu", "space_group": "Pmma", "share_of_atoms": 0.333, "formation_energy_eV_per_atom": -0.478, "structure_is_from": "the Materials Project"}], "energy_above_that_mixture_meV_per_atom": 24}, "structure": {"cell": {"a": 2.935, "c": 10.865}, "sites": [["Ti", "1a", 0, 0, 0], ["Ti", "2g", 0, 0, 0.316], ["Ir", "2h", 0.5, 0.5, 0.1515], ["Au", "1d", 0.5, 0.5, 0.5]], "relaxed_in": "r²SCAN", "before_relaxation": {"source": "a calculated one from the Alexandria database", "space_group": "P4/mmm", "cell": {"a": 2.946, "c": 10.925}, "sites": [["Ti", "1a", 0, 0, 0], ["Ti", "2g", 0, 0, 0.3159], ["Ir", "2h", 0.5, 0.5, 0.1541], ["Au", "1d", 0.5, 0.5, 0.5]]}}, "run_times": {"relaxation_and_ground_state": ["The learned potential PET-MAD, first guess at the structure, which DFT may not use (6 atoms): 11 s on 4 vCPUs (AMD EPYC).", "r²SCAN single point, 9 runs: from 8 s (6 atoms, 484 k-points, light settings) to 46 s (12 atoms, 242 k-points, spin-polarised, light settings) on 4 vCPUs (AMD EPYC), summing to 3.0 min.", "r²SCAN single point, 7 runs (spin-polarised): from 6 s (12 atoms, 256 k-points, light settings) to 73 s (24 atoms, 288 k-points) on 16 vCPUs (AMD EPYC), summing to 2.9 min.", "r²SCAN relaxation, 4 runs (spin-polarised): from 11 s (6 atoms, 392 k-points, 7 steps) to 88 s (24 atoms, 126 k-points, 7 steps) on 16 vCPUs (AMD EPYC), summing to 2.6 min.", "r²SCAN single point, 4 runs (12 atoms, 256 k-points, spin-polarised, light settings): 47 to 68 s each on 4 vCPUs (AMD EPYC), summing to 3.7 min.", "r²SCAN single point with band energies (6 atoms, 1,152 k-points, bands at 238 k-points, spin-polarised): 11 s on 16 vCPUs (AMD EPYC).", "r²SCAN single point with density of states (6 atoms, 200 k-points, 1,600-point k-mesh for the density of states, spin-polarised): 27 s on 4 vCPUs (AMD EPYC).", "r²SCAN+SOC single point with density of states (6 atoms, 200 k-points, 1,600-point k-mesh for the density of states): 10 s on 16 vCPUs (AMD EPYC).", "Together these used 2.0 vCPU-hours."]}}